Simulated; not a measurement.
{"formula": "Ti6TaCo5", "space_group": "Immm", "property": "magnetic ground state among collinear orders", "method": {"name": "r²SCAN", "program": "dft", "known_error": "On metals of V to Ni other than oxides and halides in our tests, it told rightly whether a magnet has a net moment or is an antiferromagnet in 82 of 96, made strong magnets' net moments 14% too large on average, and gave moments to 13 of 22 that have no magnetic order. Its competing phases and elements may have used any of our builds. Put on one zero, their energies agreed within 0.13 meV per atom in nine of ten, but about one magnetic run in fifty ended in another state."}, "notes": ["The moments are spins alone, and a site's is that within a sphere whose radius is about 0.4 of its atom's shortest bond.", "A label such as Ti1 counts that element's sites, in the structure's order.", "The values with spin–orbit coupling rest on a further run, with no atom moved and the spins started along c. All the others leave it out.", "The polarisation is averaged over about 0.1 eV.", "Moments that are too large can reverse the polarisation's sign, as they do in iron.", "r²SCAN puts the magnetic metals Cr, Fe and Co too low in energy beside many of their compounds, so one that has been made can seem unstable, most of all where that element is among its competing phases.", "In our tests r²SCAN made most magnetic metals' net moments too large, a few by over half. A weak moment can be several times too large, and even a large one may not be real."], "caution": "Some of these results are doubtful; see the notes after them.", "values": {"magnetic_order": "ferromagnetic", "kind_of_order_is_decided_in_this_method": true, "net_moment_μB_per_formula_unit": 2.72, "magnetisation_T": 0.19, "site_moments_μB": {"Ti1": -0.31, "Ti2": -0.37, "Co1": 1.29, "Co2": 1.25, "Co3": 1.35}, "spin_polarisation_at_fermi_level_percent": 29, "with_spin_orbit": {"sizes_of_spin_moments_μB": {"Ti": 0.34, "Co": {"from": 1.25, "to": 1.35}}, "net_spin_moment_μB_per_formula_unit": 2.79}, "without_it_on_the_same_k_points": {"sizes_of_spin_moments_μB": {"Ti": 0.34, "Co": {"from": 1.25, "to": 1.36}}, "net_spin_moment_μB_per_formula_unit": 2.77}, "list_of_orders": [{"order": "parallel spins", "energy_meV_per_magnetic_atom": 0}, {"order": "spins opposed in all of the Co2–Co3 pairs at 2.99 Å, none at 3.03 Å and all of the Co1–Co2 pairs at 4.26 Å", "energy_meV_per_magnetic_atom": 50}, {"order": "spins opposed in none of the Co2–Co3 pairs at 2.99 Å, half at 3.03 Å and none of the Co1–Co2 pairs at 4.26 Å", "energy_meV_per_magnetic_atom": 58}]}, "structure": {"cell": {"a": 4.287, "b": 6.069, "c": 12.859}, "sites": [["Ti", "4g", 0, 0.2582, 0], ["Ti", "8l", 0, 0.2466, 0.3304], ["Ta", "2b", 0, 0.5, 0.5], ["Co", "2c", 0.5, 0.5, 0], ["Co", "4i", 0, 0, 0.1687], ["Co", "4j", 0.5, 0, 0.331]], "relaxed_in": "r²SCAN", "starting_structure": "a calculated one from the Alexandria database"}, "ground_state": {"method": "r²SCAN", "program": "dft", "energy_above_hull_meV_per_atom": 86}, "notes_on_the_results": {"notes": ["By their coarse meshes of k-points, the list's energies can be several meV off.", "The opposed moments on Ti are too small to count in the order's name, and over 0.5 μB they would make it ferrimagnetic.", "This is the lowest state found from 24 collinear starts. The list's distances and energies, per Co, are from rougher runs with fewer k-points, on the structure relaxed from parallel spins. With the two compared states relaxed and with the full k-points, the best other state lies 48 meV per Co higher. The list leaves out further states, from +58 up."]}}